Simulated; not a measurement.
{"material": "YCu₅ on Si(110)", "family": "metallic compounds on silicon and germanium", "design": {"semiconductor": "Si", "face": "(110)", "contact": "YCu5"}, "name": "YCu₅ on Si(110)", "semiconductor": "Si", "semiconductor_face": "(110)", "contact": "YCu5", "contact_structure": "relaxed from COD 2106139", "contact_space_group": "P6/mmm", "spin": "none, so any magnetic order is left out", "terminating_element": null, "segregated_element": null, "method": "Periodic cells of alternating semiconductor and contact, each with two interfaces and its own orientation of the contact, which takes the strain. The learned potential PET-MAD chose each cell's endings and arrangement. Our DFT code then relaxed all but the semiconductor's middle in r²SCAN (PAW, 480 eV). A barrier joins r²SCAN's Fermi level to the bulk's HSE06 band edges through the electrostatic potential in that middle, with spin–orbit coupling in the valence edge. It and the interface energy are means of the cell's two interfaces. The interface energy is against the bulk semiconductor and the strained contact, whose strain energy is the learned potential's, at the chemical potentials given, which are in the middle of any range that is left free, and against the pure element for any added atoms. That with no reservoir has each cell at the potentials that favour it least, of those that the two crystals allow. A relaxation has settled once its forces are under 0.12 eV/Å and the next step promises under 0.03 eV, or once they are under 0.35 eV/Å and two steps have gained under 0.03 eV.", "check_against_measurements": {"summary": "This method failed its comparison with measurements on such contacts. Against published barriers of 12 compound contacts on Si and Ge, half of them sputtered nitrides and most with one reading, it was 0.30 eV off (root mean square). The difference between two contacts was 0.36 eV off, which is worse than the 0.26 eV of predicting none, and had the right sign in only 7 of 18 pairs that differ by 0.2 eV or more. Three of the nitrides, including the worst miss, had an amorphous layer at the interface, which the calculation lacks, but it fails without them too. SiGe and interface energies are unchecked. So these values are this method's, and aren't known to be a real contact's.", "properties": {}}, "notes": ["every interface is clean and at 0 K; the search lets the outer 3 to 4 Å of each crystal mix, which for a reactive metal can take up most or all of the contact, as that may be only 11 Å thick", "the search is short and can miss the lowest arrangement, and the barriers have no image lowering or band bending", "the k-mesh is shifted to leave out the zone's centre, so states at a band's very edge aren't sampled; a negative barrier means that the Fermi level lies in the band, and its size is rough", "VASP supplied the band edges' small steps from the k-mesh to the true extrema, and the spin–orbit shift"], "caution": "Some of these results are doubtful; see the notes after them.", "electron_barrier_eV": 0.49, "hole_barrier_eV": 0.63, "hse06_band_gap_eV": 1.12, "interface_energy_J_per_m2": 0.48, "interface_energy_with_no_reservoir_J_per_m2": 0.75, "values_are": "means over the cells", "cells_without_a_result": 0, "barrier_standard_error_eV": 0.1, "barrier_standard_error_is": "from the 0.14 eV by which such a contact's cells usually scatter", "chemical_potentials_against_the_elements_eV": {"Si": 0.0, "Y": -0.6, "Cu": -0.12}, "cells": [{"contact_face": "(10-10)", "contact_strains_percent": [4.8, -1.0], "area_angstrom2": 83.7, "formula": "Cu62Si104Y19", "electron_barrier_eV": 0.57, "hole_barrier_eV": 0.55, "interface_energy_J_per_m2": 0.39, "rough_electron_barriers_at_the_semiconductors_upper_and_lower_faces_from_the_field_in_its_middle_eV": [0.64, 0.5], "depth_of_the_deepest_atom_whose_bonding_differs_from_the_bulks_angstrom": 5.7, "k_mesh": [4, 2, 1], "largest_force_eV_per_angstrom": 0.047, "relaxation_settled": true, "thickest_mixed_layer_angstrom": 3.1, "contact_atoms": 81, "contact_atoms_over_3.6_angstrom_from_the_semiconductors": 53, "structure_from_the_learned_potential": {"lattice_angstrom": [[3.846, 5.44, 0.0], [-11.539, 5.44, 0.0], [4.626, -0.991, 39.857]], "species": ["Cu", "Cu", "Cu", "Cu", "Cu", "Cu", "Cu", "Cu", "Cu", "Cu", "Cu", "Cu", "Cu", "Cu", "Cu", "Cu", "Y", "Y", "Y", "Cu", "Y", "Cu", "Cu", "Y", "Cu", "Si", "Si", "Si", "Si", "Si", "Si", "Si", "Si", "Si", "Si", "Si", "Si", "Si", "Si", "Si", "Si", "Si", "Si", "Si", "Si", "Si", "Si", "Si", "Si", "Si", "Si", "Si", "Si", "Si", "Si", "Si", "Si", "Si", "Si", "Si", "Si", "Si", "Si", "Si", "Si", "Si", "Si", "Si", "Si", "Si", "Si", "Si", "Si", "Si", "Si", "Si", "Si", "Si", "Si", "Si", "Si", "Si", "Si", "Si", "Si", "Si", "Si", "Si", "Si", "Si", "Si", "Si", "Si", "Si", "Si", "Si", "Si", "Si", "Si", "Si", "Si", "Si", "Si", "Si", "Si", "Si", "Si", "Si", "Si", "Si", "Si", "Si", "Si", "Si", "Si", "Si", "Si", "Si", "Si", "Si", "Y", "Y", "Si", "Si", "Si", "Si", "Si", "Si", "Si", "Y", "Cu", "Y", "Cu", "Si", "Y", "Si", "Y", "Cu", "Cu", "Cu", "Cu", "Cu", "Cu", "Cu", "Cu", "Cu", "Cu", "Cu", "Cu", "Cu", "Cu", "Cu", "Cu", "Y", "Y", "Y", "Y", "Cu", "Cu", "Cu", "Cu", "Cu", "Cu", "Cu", "Cu", "Cu", "Cu", "Cu", "Cu", "Cu", "Cu", "Cu", "Cu", "Cu", "Cu", "Cu", "Cu", "Y", "Y", "Y", "Y", "Cu", "Cu", "Cu", "Cu"], "cartesian_positions_angstrom": [[0.702, 2.854, -16.542], [-6.025, 9.636, -16.413], [-5.089, 5.555, -16.392], [-0.281, 6.902, -16.354], [-5.822, 3.112, -15.683], [-1.021, 4.511, -15.68], [-0.043, 0.502, -15.659], [-4.376, 7.904, -15.648], [-3.414, 3.84, -15.659], [1.418, 5.225, -15.618], [-6.77, 7.243, -15.515], [-9.141, 6.621, -15.527], [-7.489, 4.839, -15.039], [-1.842, 2.149, -15.0], [-8.393, 9.038, -14.965], [-2.706, 6.163, -14.976], [0.597, 2.847, -13.841], [-6.001, 9.773, -13.636], [-5.107, 5.198, -13.603], [-3.134, 8.109, -13.518], [-0.271, 6.743, -13.465], [-2.132, 4.243, -13.374], [2.661, 5.826, -13.369], [-7.782, 7.044, -12.508], [-2.958, 6.182, -11.984], [-5.013, 7.641, -11.864], [-1.768, 2.27, -11.755], [-7.598, 4.253, -11.682], [-8.068, 9.822, -11.687], [-0.334, 4.233, -11.567], [-5.708, 2.859, -11.494], [-3.56, 3.872, -11.482], [1.664, 2.968, -11.273], [-5.67, 6.791, -9.719], [-7.681, 5.515, -9.664], [-1.913, 1.302, -9.604], [-7.692, 10.858, -9.621], [-3.786, 5.358, -9.607], [-0.058, 5.456, -9.586], [-1.936, 6.856, -9.59], [-9.656, 6.835, -9.566], [-5.738, 8.155, -7.762], [-7.698, 4.137, -7.725], [-1.922, 2.693, -7.698], [-7.672, 9.495, -7.716], [-0.012, 4.068, -7.682], [-5.79, 2.772, -7.677], [1.928, 2.731, -7.644], [-3.818, 4.061, -7.653], [-5.755, 6.816, -5.798], [-1.927, 6.814, -5.771], [-9.618, 6.796, -5.748], [-1.916, 1.342, -5.77], [-7.688, 5.459, -5.772], [-3.841, 5.448, -5.759], [-11.529, 5.42, -5.78], [-0.008, 5.442, -5.769], [-7.693, 4.08, -3.846], [-3.846, 4.08, -3.846], [-7.693, 9.519, -3.846], [0.0, 4.08, -3.846], [-5.77, 8.159, -3.846], [-5.77, 2.72, -3.846], [-9.616, 8.159, -3.846], [-1.923, 2.72, -3.846], [-5.77, 6.8, -1.923], [-1.923, 6.8, -1.923], [-9.616, 6.8, -1.923], [-1.923, 1.36, -1.923], [-7.693, 5.44, -1.923], [-3.846, 5.44, -1.923], [-11.539, 5.44, -1.923], [0.0, 5.44, -1.923], [-7.693, 4.08, 0.0], [-3.846, 4.08, 0.0], [-7.693, 9.519, 0.0], [0.0, 4.08, 0.0], [-5.77, 8.159, 0.0], [-5.77, 2.72, 0.0], [-9.616, 8.159, 0.0], [-1.923, 2.72, 0.0], [-5.77, 6.8, 1.923], [-1.923, 6.8, 1.923], [-9.616, 6.8, 1.923], [-1.923, 1.36, 1.923], [-7.693, 5.44, 1.923], [-3.846, 5.44, 1.923], [-11.539, 5.44, 1.923], [0.0, 5.44, 1.923], [-7.693, 4.08, 3.846], [-3.846, 4.08, 3.846], [-7.693, 9.519, 3.846], [0.0, 4.08, 3.846], [-5.77, 8.159, 3.846], [-5.77, 2.72, 3.846], [-9.616, 8.159, 3.846], [-1.923, 2.72, 3.846], [-5.756, 6.803, 5.764], [-1.931, 6.801, 5.779], [-9.639, 6.796, 5.764], [-1.927, 1.349, 5.776], [-7.698, 5.459, 5.768], [-3.834, 5.417, 5.783], [-11.555, 5.438, 5.772], [-0.008, 5.431, 5.807], [-5.758, 8.296, 7.594], [-5.774, 2.728, 7.702], [-7.764, 9.467, 7.659], [-9.607, 8.024, 7.749], [-3.796, 3.991, 7.684], [-7.627, 4.199, 7.774], [-1.86, 2.655, 7.739], [0.053, 4.039, 7.752], [-5.969, 6.241, 8.589], [-3.91, 5.47, 9.492], [-7.9, 5.506, 9.759], [-1.943, 6.804, 9.611], [-1.907, 1.277, 9.686], [-0.054, 5.392, 9.748], [-7.942, 10.475, 9.79], [1.16, 2.36, 10.52], [-5.65, 7.481, 11.084], [-9.838, 5.009, 11.128], [-4.547, 4.638, 11.568], [-6.982, 4.462, 11.699], [-5.547, 2.474, 11.684], [-8.054, 8.91, 11.651], [-1.61, 2.408, 11.72], [-0.602, 4.558, 12.029], [2.036, 5.278, 13.367], [-1.06, 6.491, 13.415], [-8.622, 6.511, 13.392], [-5.7, 5.412, 13.481], [0.146, 2.442, 13.494], [-3.77, 7.926, 13.816], [-6.626, 9.336, 13.569], [-2.994, 3.732, 13.706], [-0.407, 4.547, 14.794], [0.536, 0.462, 14.916], [-6.287, 7.3, 14.931], [-5.291, 3.157, 15.159], [-1.169, 2.178, 15.595], [0.254, 6.877, 15.595], [-6.934, 4.922, 15.639], [1.247, 2.865, 15.593], [-2.126, 6.192, 15.684], [-4.562, 5.586, 15.693], [-7.914, 8.995, 15.621], [-5.485, 9.659, 15.698], [1.971, 5.243, 16.27], [-8.645, 6.606, 16.303], [-3.787, 7.969, 16.531], [-2.886, 3.848, 16.469], [0.502, 0.483, 17.774], [-0.407, 4.52, 17.7], [-5.247, 3.199, 17.912], [-6.257, 7.289, 17.781], [2.429, 3.203, 17.759], [-2.365, 1.804, 17.756], [-3.341, 5.908, 17.823], [-8.13, 4.602, 17.807], [1.943, 5.232, 19.183], [-2.8, 3.886, 19.189], [-3.849, 7.958, 19.217], [-8.631, 6.609, 19.193], [-5.502, 9.671, 19.932], [1.228, 2.86, 19.911], [0.274, 6.942, 19.922], [-4.529, 5.571, 19.951], [-7.906, 8.98, 19.913], [-1.171, 2.172, 19.908], [-2.131, 6.27, 19.94], [-6.939, 4.904, 19.954], [0.491, 0.483, 20.637], [-0.448, 4.564, 20.603], [-5.252, 3.197, 20.712], [-6.218, 7.284, 20.647], [-8.651, 6.574, 22.037], [1.943, 5.224, 22.045], [-2.83, 3.872, 22.03], [-3.792, 7.937, 22.06], [-6.712, 9.351, 22.058], [0.017, 2.519, 22.056], [-0.945, 6.578, 22.08], [-5.708, 5.242, 22.087]]}, "structure_relaxed_in_r2scan": {"lattice_angstrom": [[3.846, 5.44, 0.0], [-11.539, 5.44, 0.0], [4.634, -0.977, 39.869]], "species": ["Cu", "Cu", "Cu", "Cu", "Cu", "Cu", "Cu", "Cu", "Cu", "Cu", "Cu", "Cu", "Cu", "Cu", "Cu", "Cu", "Y", "Y", "Y", "Cu", "Y", "Cu", "Cu", "Y", "Cu", "Si", "Si", "Si", "Si", "Si", "Si", "Si", "Si", "Si", "Si", "Si", "Si", "Si", "Si", "Si", "Si", "Si", "Si", "Si", "Si", "Si", "Si", "Si", "Si", "Si", "Si", "Si", "Si", "Si", "Si", "Si", "Si", "Si", "Si", "Si", "Si", "Si", "Si", "Si", "Si", "Si", "Si", "Si", "Si", "Si", "Si", "Si", "Si", "Si", "Si", "Si", "Si", "Si", "Si", "Si", "Si", "Si", "Si", "Si", "Si", "Si", "Si", "Si", "Si", "Si", "Si", "Si", "Si", "Si", "Si", "Si", "Si", "Si", "Si", "Si", "Si", "Si", "Si", "Si", "Si", "Si", "Si", "Si", "Si", "Si", "Si", "Si", "Si", "Si", "Si", "Si", "Si", "Si", "Si", "Si", "Y", "Y", "Si", "Si", "Si", "Si", "Si", "Si", "Si", "Y", "Cu", "Y", "Cu", "Si", "Y", "Si", "Y", "Cu", "Cu", "Cu", "Cu", "Cu", "Cu", "Cu", "Cu", "Cu", "Cu", "Cu", "Cu", "Cu", "Cu", "Cu", "Cu", "Y", "Y", "Y", "Y", "Cu", "Cu", "Cu", "Cu", "Cu", "Cu", "Cu", "Cu", "Cu", "Cu", "Cu", "Cu", "Cu", "Cu", "Cu", "Cu", "Cu", "Cu", "Cu", "Cu", "Y", "Y", "Y", "Y", "Cu", "Cu", "Cu", "Cu"], "cartesian_positions_angstrom": [[0.715, 2.865, -16.55], [-6.063, 9.621, -16.472], [-5.103, 5.549, -16.429], [-0.3, 6.898, -16.369], [-5.824, 3.11, -15.706], [-1.027, 4.49, -15.695], [-0.047, 0.496, -15.674], [-4.381, 7.895, -15.689], [-3.43, 3.839, -15.668], [1.402, 5.216, -15.64], [-6.781, 7.24, -15.589], [-9.178, 6.591, -15.563], [-7.496, 4.835, -15.086], [-1.86, 2.138, -15.042], [-8.449, 9.014, -15.044], [-2.696, 6.173, -15.027], [0.55, 2.788, -13.835], [-6.016, 9.709, -13.71], [-5.12, 5.21, -13.648], [-3.134, 8.132, -13.565], [-0.257, 6.744, -13.505], [-2.162, 4.234, -13.417], [2.676, 5.763, -13.386], [-7.855, 7.036, -12.679], [-3.011, 6.201, -12.052], [-5.074, 7.619, -11.866], [-1.803, 2.281, -11.745], [-7.622, 4.239, -11.676], [-7.989, 9.806, -11.664], [-0.325, 4.224, -11.58], [-5.712, 2.869, -11.515], [-3.564, 3.908, -11.469], [1.703, 2.998, -11.287], [-5.67, 6.775, -9.697], [-7.69, 5.512, -9.654], [-1.912, 1.296, -9.603], [-7.669, 10.869, -9.603], [-3.77, 5.367, -9.581], [-0.051, 5.443, -9.588], [-1.926, 6.864, -9.59], [-9.65, 6.862, -9.567], [-5.739, 8.147, -7.75], [-7.702, 4.129, -7.717], [-1.92, 2.684, -7.691], [-7.663, 9.499, -7.702], [-0.017, 4.067, -7.678], [-5.78, 2.776, -7.672], [1.932, 2.736, -7.643], [-3.808, 4.063, -7.638], [-5.757, 6.815, -5.793], [-1.926, 6.815, -5.772], [-9.613, 6.803, -5.749], [-1.912, 1.337, -5.767], [-7.688, 5.456, -5.772], [-3.843, 5.449, -5.752], [-11.522, 5.424, -5.776], [-0.009, 5.44, -5.769], [-7.693, 4.08, -3.846], [-3.846, 4.08, -3.846], [-7.693, 9.519, -3.846], [0.0, 4.08, -3.846], [-5.77, 8.159, -3.846], [-5.77, 2.72, -3.846], [-9.616, 8.159, -3.846], [-1.923, 2.72, -3.846], [-5.77, 6.8, -1.923], [-1.923, 6.8, -1.923], [-9.616, 6.8, -1.923], [-1.923, 1.36, -1.923], [-7.693, 5.44, -1.923], [-3.846, 5.44, -1.923], [-11.539, 5.44, -1.923], [0.0, 5.44, -1.923], [-7.693, 4.08, 0.0], [-3.846, 4.08, 0.0], [-7.693, 9.519, 0.0], [0.0, 4.08, 0.0], [-5.77, 8.159, 0.0], [-5.77, 2.72, 0.0], [-9.616, 8.159, 0.0], [-1.923, 2.72, 0.0], [-5.77, 6.8, 1.923], [-1.923, 6.8, 1.923], [-9.616, 6.8, 1.923], [-1.923, 1.36, 1.923], [-7.693, 5.44, 1.923], [-3.846, 5.44, 1.923], [-11.539, 5.44, 1.923], [0.0, 5.44, 1.923], [-7.693, 4.08, 3.846], [-3.846, 4.08, 3.846], [-7.693, 9.519, 3.846], [0.0, 4.08, 3.846], [-5.77, 8.159, 3.846], [-5.77, 2.72, 3.846], [-9.616, 8.159, 3.846], [-1.923, 2.72, 3.846], [-5.758, 6.822, 5.796], [-1.919, 6.798, 5.779], [-9.638, 6.784, 5.75], [-1.916, 1.346, 5.773], [-7.695, 5.458, 5.755], [-3.836, 5.43, 5.78], [-11.548, 5.431, 5.774], [0.0, 5.424, 5.816], [-5.735, 8.323, 7.639], [-5.752, 2.741, 7.686], [-7.762, 9.467, 7.672], [-9.58, 7.994, 7.74], [-3.783, 4.023, 7.684], [-7.612, 4.204, 7.738], [-1.852, 2.661, 7.729], [0.087, 4.017, 7.75], [-5.918, 6.169, 8.457], [-3.874, 5.53, 9.473], [-7.912, 5.512, 9.708], [-1.893, 6.821, 9.593], [-1.901, 1.289, 9.676], [-0.031, 5.389, 9.74], [-7.955, 10.466, 9.804], [1.188, 2.264, 10.513], [-5.802, 7.414, 10.944], [-9.833, 4.922, 11.167], [-4.555, 4.681, 11.536], [-7.003, 4.479, 11.658], [-5.54, 2.514, 11.662], [-8.101, 8.949, 11.679], [-1.576, 2.448, 11.713], [-0.544, 4.577, 12.032], [2.045, 5.354, 13.381], [-1.076, 6.529, 13.412], [-8.619, 6.522, 13.419], [-5.731, 5.439, 13.454], [0.17, 2.478, 13.495], [-3.788, 7.927, 13.751], [-6.664, 9.365, 13.591], [-3.028, 3.777, 13.687], [-0.425, 4.556, 14.758], [0.521, 0.484, 14.936], [-6.281, 7.334, 14.903], [-5.316, 3.152, 15.136], [-1.19, 2.209, 15.559], [0.255, 6.889, 15.596], [-6.924, 4.954, 15.637], [1.252, 2.896, 15.593], [-2.152, 6.199, 15.651], [-4.568, 5.596, 15.649], [-7.923, 9.004, 15.633], [-5.465, 9.682, 15.659], [1.982, 5.273, 16.284], [-8.656, 6.625, 16.326], [-3.781, 7.997, 16.479], [-2.911, 3.866, 16.455], [0.507, 0.513, 17.784], [-0.42, 4.557, 17.686], [-5.25, 3.179, 17.884], [-6.253, 7.318, 17.756], [2.418, 3.23, 17.764], [-2.368, 1.829, 17.748], [-3.352, 5.933, 17.79], [-8.14, 4.616, 17.787], [1.939, 5.25, 19.186], [-2.805, 3.905, 19.17], [-3.852, 7.971, 19.187], [-8.624, 6.628, 19.201], [-5.507, 9.677, 19.924], [1.224, 2.87, 19.903], [0.275, 6.957, 19.898], [-4.541, 5.578, 19.914], [-7.907, 8.995, 19.901], [-1.167, 2.181, 19.896], [-2.138, 6.276, 19.913], [-6.945, 4.903, 19.925], [0.498, 0.501, 20.623], [-0.454, 4.571, 20.572], [-5.254, 3.213, 20.671], [-6.234, 7.288, 20.61], [-8.628, 6.552, 22.025], [1.943, 5.216, 22.024], [-2.837, 3.856, 22.002], [-3.803, 7.932, 21.993], [-6.712, 9.364, 22.05], [0.018, 2.528, 22.048], [-0.946, 6.579, 22.044], [-5.715, 5.253, 22.063]]}}, {"contact_face": "(11-21)", "contact_strains_percent": [5.8, -3.7], "area_angstrom2": 83.7, "formula": "Cu61Si120Y15", "electron_barrier_eV": 0.4, "hole_barrier_eV": 0.72, "interface_energy_J_per_m2": 0.56, "k_mesh": [4, 2, 1], "largest_force_eV_per_angstrom": 0.038, "relaxation_settled": true, "thickest_mixed_layer_angstrom": 1.6, "contact_atoms": 76, "contact_atoms_over_3.6_angstrom_from_the_semiconductors": 48, "structure_from_the_learned_potential": {"lattice_angstrom": [[3.846, 5.44, 0.0], [-11.539, 5.44, 0.0], [6.425, -0.175, 42.195]], "species": ["Y", "Y", "Cu", "Cu", "Cu", "Cu", "Cu", "Cu", "Cu", "Cu", "Cu", "Cu", "Cu", "Cu", "Cu", "Cu", "Cu", "Cu", "Y", "Cu", "Y", "Cu", "Si", "Cu", "Cu", "Si", "Y", "Y", "Si", "Si", "Si", "Si", "Si", "Si", "Si", "Si", "Si", "Si", "Si", "Si", "Si", "Si", "Si", "Si", "Si", "Si", "Si", "Si", "Si", "Si", "Si", "Si", "Si", "Si", "Si", "Si", "Si", "Si", "Si", "Si", "Si", "Si", "Si", "Si", "Si", "Si", "Si", "Si", "Si", "Si", "Si", "Si", "Si", "Si", "Si", "Si", "Si", "Si", "Si", "Si", "Si", "Si", "Si", "Si", "Si", "Si", "Si", "Si", "Si", "Si", "Si", "Si", "Si", "Si", "Si", "Si", "Si", "Si", "Si", "Si", "Si", "Si", "Si", "Si", "Si", "Si", "Si", "Si", "Si", "Si", "Si", "Si", "Si", "Si", "Si", "Si", "Si", "Si", "Si", "Si", "Si", "Si", "Si", "Si", "Si", "Si", "Si", "Si", "Si", "Si", "Si", "Si", "Si", "Si", "Si", "Si", "Si", "Si", "Si", "Si", "Si", "Si", "Si", "Si", "Si", "Si", "Y", "Cu", "Cu", "Cu", "Cu", "Y", "Cu", "Cu", "Y", "Cu", "Cu", "Cu", "Cu", "Cu", "Cu", "Cu", "Cu", "Cu", "Cu", "Cu", "Cu", "Cu", "Y", "Y", "Cu", "Cu", "Cu", "Cu", "Y", "Y", "Cu", "Cu", "Cu", "Cu", "Cu", "Cu", "Cu", "Cu", "Cu", "Cu", "Y", "Y", "Cu", "Cu", "Cu", "Cu", "Cu", "Cu", "Cu", "Cu"], "cartesian_positions_angstrom": [[-10.283, 6.24, -18.295], [-4.557, 3.563, -18.138], [-8.406, 9.043, -18.25], [-1.858, 2.215, -18.283], [-0.148, 6.217, -18.24], [0.592, 3.639, -18.216], [-7.439, 4.952, -18.137], [-2.654, 6.308, -18.064], [-5.146, 6.355, -18.044], [-5.756, 8.961, -18.006], [-1.512, 4.388, -17.194], [-7.292, 7.218, -17.104], [-0.404, 2.377, -16.415], [-9.457, 8.075, -16.27], [-7.237, 9.492, -16.101], [-1.141, 6.932, -16.087], [-6.094, 5.406, -16.025], [-3.625, 5.109, -16.031], [1.58, 5.424, -16.025], [-8.559, 5.295, -15.94], [-4.017, 7.952, -15.809], [-2.765, 2.782, -15.476], [-10.552, 6.149, -15.342], [-1.519, 4.85, -14.85], [-5.182, 3.55, -14.784], [-7.207, 4.821, -13.937], [-8.022, 7.634, -13.953], [0.136, 2.783, -13.772], [-5.531, 6.554, -13.648], [3.436, 5.214, -13.666], [-3.6, 5.28, -13.584], [-1.896, 7.02, -13.569], [-2.197, 1.446, -13.467], [-0.139, 5.541, -13.182], [-7.705, 4.06, -11.722], [-5.756, 8.065, -11.706], [-7.656, 9.541, -11.586], [-5.766, 2.755, -11.53], [-3.814, 4.101, -11.543], [-9.597, 8.174, -11.516], [-1.924, 2.715, -11.453], [0.014, 4.12, -11.295], [-7.701, 5.423, -9.742], [-5.783, 6.801, -9.692], [-3.84, 5.471, -9.63], [-11.49, 5.444, -9.635], [-9.587, 6.817, -9.613], [-1.927, 6.839, -9.599], [-1.89, 1.333, -9.569], [-0.01, 5.495, -9.454], [-7.7, 4.095, -7.76], [-5.764, 8.146, -7.738], [-3.84, 4.096, -7.704], [-7.674, 9.512, -7.71], [-9.598, 8.157, -7.676], [-1.915, 2.727, -7.667], [-5.773, 2.751, -7.686], [0.012, 4.067, -7.61], [-5.768, 6.804, -5.789], [-1.927, 6.813, -5.771], [-9.604, 6.795, -5.762], [-1.916, 1.355, -5.758], [-7.69, 5.431, -5.796], [-3.845, 5.446, -5.771], [-11.529, 5.437, -5.779], [-0.001, 5.457, -5.733], [-7.693, 4.08, -3.846], [-3.846, 4.08, -3.846], [-7.693, 9.519, -3.846], [0.0, 4.08, -3.846], [-5.77, 8.159, -3.846], [-5.77, 2.72, -3.846], [-9.616, 8.159, -3.846], [-1.923, 2.72, -3.846], [-5.77, 6.8, -1.923], [-1.923, 6.8, -1.923], [-9.616, 6.8, -1.923], [-1.923, 1.36, -1.923], [-7.693, 5.44, -1.923], [-3.846, 5.44, -1.923], [-11.539, 5.44, -1.923], [0.0, 5.44, -1.923], [-7.693, 4.08, 0.0], [-3.846, 4.08, 0.0], [-7.693, 9.519, 0.0], [0.0, 4.08, 0.0], [-5.77, 8.159, 0.0], [-5.77, 2.72, 0.0], [-9.616, 8.159, 0.0], [-1.923, 2.72, 0.0], [-5.77, 6.8, 1.923], [-1.923, 6.8, 1.923], [-9.616, 6.8, 1.923], [-1.923, 1.36, 1.923], [-7.693, 5.44, 1.923], [-3.846, 5.44, 1.923], [-11.539, 5.44, 1.923], [0.0, 5.44, 1.923], [-7.693, 4.08, 3.846], [-3.846, 4.08, 3.846], [-7.693, 9.519, 3.846], [0.0, 4.08, 3.846], [-5.77, 8.159, 3.846], [-5.77, 2.72, 3.846], [-9.616, 8.159, 3.846], [-1.923, 2.72, 3.846], [-5.77, 6.794, 5.768], [-1.929, 6.805, 5.778], [-9.619, 6.793, 5.768], [-1.928, 1.355, 5.764], [-7.696, 5.435, 5.774], [-3.848, 5.434, 5.784], [-11.544, 5.437, 5.762], [-0.008, 5.443, 5.763], [-0.01, 4.062, 7.669], [-7.697, 9.504, 7.671], [-1.937, 2.713, 7.686], [-7.7, 4.08, 7.704], [1.914, 2.714, 7.694], [-5.769, 8.149, 7.696], [-5.775, 2.721, 7.711], [-3.848, 4.081, 7.725], [-0.014, 5.448, 9.568], [-7.711, 10.866, 9.583], [-1.93, 1.351, 9.607], [-9.645, 6.789, 9.62], [-7.706, 5.452, 9.625], [-5.762, 6.781, 9.62], [-1.932, 6.808, 9.648], [-3.84, 5.424, 9.676], [-7.67, 9.464, 11.462], [-0.078, 4.101, 11.479], [-7.691, 4.076, 11.525], [-5.751, 8.128, 11.54], [-5.776, 2.754, 11.553], [-2.0, 2.662, 11.558], [-9.595, 8.119, 11.582], [-3.86, 4.12, 11.66], [-7.656, 10.749, 13.391], [-2.068, 1.025, 13.377], [-0.353, 5.516, 13.452], [-5.82, 6.852, 13.524], [-9.274, 6.684, 13.533], [-7.445, 5.124, 13.625], [-3.804, 5.481, 13.654], [-2.114, 7.13, 13.652], [-0.092, 2.761, 13.924], [-8.672, 9.038, 14.678], [-6.51, 3.289, 15.339], [-7.366, 7.132, 15.374], [-1.724, 4.768, 15.451], [-5.762, 9.818, 15.52], [-4.74, 7.174, 15.567], [-0.823, 0.464, 15.587], [-3.65, 2.032, 15.621], [0.828, 4.698, 15.655], [-4.195, 4.69, 15.766], [-9.888, 7.261, 15.779], [-6.305, 5.39, 16.655], [-0.477, 2.785, 16.739], [-3.89, 9.021, 17.538], [-8.4, 6.252, 17.574], [-2.539, 3.649, 17.657], [-6.083, 7.614, 17.638], [-1.947, 0.934, 17.693], [-0.367, 5.038, 17.72], [-10.954, 6.274, 17.69], [-5.143, 3.586, 17.716], [2.56, 3.617, 17.724], [-3.114, 6.38, 17.793], [-5.91, 9.874, 18.696], [-0.077, 7.233, 18.782], [3.58, 5.314, 19.802], [-2.107, 8.042, 19.856], [-0.906, 2.624, 19.846], [-6.706, 5.304, 19.695], [-9.569, 6.684, 19.761], [-3.721, 4.005, 19.797], [1.056, 5.375, 19.84], [-4.705, 8.075, 19.758], [-7.272, 8.063, 19.784], [-1.457, 5.403, 19.907], [2.198, 3.49, 20.85], [-3.555, 6.222, 20.85], [0.164, 4.345, 21.927], [-5.66, 7.038, 21.82], [-0.383, 7.127, 22.006], [-6.27, 9.788, 21.885], [2.418, 5.724, 21.969], [-3.371, 8.451, 21.878], [-2.396, 4.35, 21.951], [-8.221, 7.051, 21.834], [0.808, 1.67, 21.955], [-4.988, 4.41, 21.839], [-1.205, 2.532, 23.031], [-7.026, 5.251, 22.906]]}, "structure_relaxed_in_r2scan": {"lattice_angstrom": [[3.846, 5.44, 0.0], [-11.539, 5.44, 0.0], [6.408, -0.208, 42.175]], "species": ["Y", "Y", "Cu", "Cu", "Cu", "Cu", "Cu", "Cu", "Cu", "Cu", "Cu", "Cu", "Cu", "Cu", "Cu", "Cu", "Cu", "Cu", "Y", "Cu", "Y", "Cu", "Si", "Cu", "Cu", "Si", "Y", "Y", "Si", "Si", "Si", "Si", "Si", "Si", "Si", "Si", "Si", "Si", "Si", "Si", "Si", "Si", "Si", "Si", "Si", "Si", "Si", "Si", "Si", "Si", "Si", "Si", "Si", "Si", "Si", "Si", "Si", "Si", "Si", "Si", "Si", "Si", "Si", "Si", "Si", "Si", "Si", "Si", "Si", "Si", "Si", "Si", "Si", "Si", "Si", "Si", "Si", "Si", "Si", "Si", "Si", "Si", "Si", "Si", "Si", "Si", "Si", "Si", "Si", "Si", "Si", "Si", "Si", "Si", "Si", "Si", "Si", "Si", "Si", "Si", "Si", "Si", "Si", "Si", "Si", "Si", "Si", "Si", "Si", "Si", "Si", "Si", "Si", "Si", "Si", "Si", "Si", "Si", "Si", "Si", "Si", "Si", "Si", "Si", "Si", "Si", "Si", "Si", "Si", "Si", "Si", "Si", "Si", "Si", "Si", "Si", "Si", "Si", "Si", "Si", "Si", "Si", "Si", "Si", "Si", "Si", "Y", "Cu", "Cu", "Cu", "Cu", "Y", "Cu", "Cu", "Y", "Cu", "Cu", "Cu", "Cu", "Cu", "Cu", "Cu", "Cu", "Cu", "Cu", "Cu", "Cu", "Cu", "Y", "Y", "Cu", "Cu", "Cu", "Cu", "Y", "Y", "Cu", "Cu", "Cu", "Cu", "Cu", "Cu", "Cu", "Cu", "Cu", "Cu", "Y", "Y", "Cu", "Cu", "Cu", "Cu", "Cu", "Cu", "Cu", "Cu"], "cartesian_positions_angstrom": [[-10.272, 6.251, -18.308], [-4.564, 3.563, -18.15], [-8.395, 9.042, -18.241], [-1.867, 2.242, -18.27], [-0.135, 6.233, -18.242], [0.6, 3.65, -18.219], [-7.42, 4.966, -18.125], [-2.656, 6.302, -18.059], [-5.147, 6.355, -18.055], [-5.754, 8.973, -18.0], [-1.502, 4.407, -17.191], [-7.291, 7.22, -17.111], [-0.388, 2.385, -16.42], [-9.441, 8.075, -16.256], [-7.244, 9.481, -16.07], [-1.139, 6.915, -16.096], [-6.069, 5.408, -16.029], [-3.619, 5.098, -16.011], [1.568, 5.415, -16.045], [-8.546, 5.299, -15.935], [-4.0, 7.962, -15.86], [-2.758, 2.769, -15.501], [-10.542, 6.153, -15.364], [-1.546, 4.847, -14.825], [-5.201, 3.518, -14.777], [-7.221, 4.8, -13.96], [-8.024, 7.624, -13.929], [0.134, 2.764, -13.766], [-5.531, 6.565, -13.652], [3.455, 5.224, -13.692], [-3.622, 5.275, -13.556], [-1.918, 6.981, -13.552], [-2.215, 1.448, -13.494], [-0.136, 5.531, -13.178], [-7.713, 4.065, -11.725], [-5.761, 8.066, -11.695], [-7.665, 9.559, -11.601], [-5.783, 2.734, -11.524], [-3.83, 4.09, -11.53], [-9.6, 8.18, -11.512], [-1.942, 2.704, -11.466], [0.005, 4.11, -11.293], [-7.704, 5.415, -9.736], [-5.791, 6.804, -9.69], [-3.85, 5.463, -9.622], [-11.485, 5.444, -9.637], [-9.585, 6.82, -9.614], [-1.937, 6.833, -9.591], [-1.894, 1.328, -9.58], [-0.018, 5.494, -9.458], [-7.706, 4.094, -7.756], [-5.769, 8.14, -7.736], [-3.847, 4.093, -7.701], [-7.674, 9.517, -7.711], [-9.596, 8.155, -7.681], [-1.919, 2.723, -7.678], [-5.782, 2.745, -7.682], [0.012, 4.064, -7.62], [-5.771, 6.803, -5.787], [-1.93, 6.811, -5.769], [-9.604, 6.798, -5.764], [-1.917, 1.359, -5.763], [-7.693, 5.427, -5.796], [-3.847, 5.441, -5.77], [-11.53, 5.438, -5.779], [-0.003, 5.453, -5.739], [-7.693, 4.08, -3.846], [-3.846, 4.08, -3.846], [-7.693, 9.519, -3.846], [0.0, 4.08, -3.846], [-5.77, 8.159, -3.846], [-5.77, 2.72, -3.846], [-9.616, 8.159, -3.846], [-1.923, 2.72, -3.846], [-5.77, 6.8, -1.923], [-1.923, 6.8, -1.923], [-9.616, 6.8, -1.923], [-1.923, 1.36, -1.923], [-7.693, 5.44, -1.923], [-3.846, 5.44, -1.923], [-11.539, 5.44, -1.923], [0.0, 5.44, -1.923], [-7.693, 4.08, 0.0], [-3.846, 4.08, 0.0], [-7.693, 9.519, 0.0], [0.0, 4.08, 0.0], [-5.77, 8.159, 0.0], [-5.77, 2.72, 0.0], [-9.616, 8.159, 0.0], [-1.923, 2.72, 0.0], [-5.77, 6.8, 1.923], [-1.923, 6.8, 1.923], [-9.616, 6.8, 1.923], [-1.923, 1.36, 1.923], [-7.693, 5.44, 1.923], [-3.846, 5.44, 1.923], [-11.539, 5.44, 1.923], [0.0, 5.44, 1.923], [-7.693, 4.08, 3.846], [-3.846, 4.08, 3.846], [-7.693, 9.519, 3.846], [0.0, 4.08, 3.846], [-5.77, 8.159, 3.846], [-5.77, 2.72, 3.846], [-9.616, 8.159, 3.846], [-1.923, 2.72, 3.846], [-5.769, 6.799, 5.77], [-1.93, 6.808, 5.779], [-9.616, 6.793, 5.768], [-1.927, 1.355, 5.765], [-7.692, 5.432, 5.774], [-3.849, 5.433, 5.783], [-11.543, 5.435, 5.76], [-0.01, 5.442, 5.765], [-0.01, 4.062, 7.672], [-7.698, 9.504, 7.666], [-1.938, 2.71, 7.686], [-7.701, 4.082, 7.706], [1.914, 2.711, 7.69], [-5.77, 8.147, 7.698], [-5.774, 2.72, 7.715], [-3.848, 4.083, 7.722], [-0.012, 5.448, 9.567], [-7.711, 10.86, 9.576], [-1.926, 1.353, 9.609], [-9.649, 6.789, 9.613], [-7.708, 5.451, 9.624], [-5.764, 6.785, 9.619], [-1.931, 6.809, 9.65], [-3.842, 5.427, 9.666], [-7.68, 9.459, 11.452], [-0.066, 4.108, 11.486], [-7.696, 4.076, 11.52], [-5.756, 8.125, 11.538], [-5.774, 2.757, 11.554], [-1.997, 2.664, 11.558], [-9.591, 8.096, 11.574], [-3.856, 4.126, 11.643], [-7.648, 10.752, 13.374], [-2.059, 1.036, 13.38], [-0.333, 5.521, 13.467], [-5.808, 6.854, 13.522], [-9.305, 6.666, 13.523], [-7.435, 5.124, 13.623], [-3.798, 5.474, 13.639], [-2.102, 7.127, 13.652], [-0.072, 2.769, 13.926], [-8.656, 9.079, 14.702], [-6.548, 3.32, 15.31], [-7.362, 7.168, 15.409], [-1.687, 4.784, 15.47], [-5.747, 9.84, 15.553], [-4.764, 7.21, 15.587], [-0.816, 0.506, 15.599], [-3.656, 2.041, 15.649], [0.832, 4.698, 15.681], [-4.169, 4.694, 15.76], [-9.866, 7.283, 15.782], [-6.28, 5.414, 16.695], [-0.473, 2.788, 16.75], [-3.87, 9.029, 17.548], [-8.38, 6.269, 17.599], [-2.531, 3.661, 17.658], [-6.085, 7.63, 17.655], [-1.946, 0.944, 17.699], [-0.376, 5.044, 17.734], [-10.947, 6.282, 17.688], [-5.131, 3.599, 17.713], [2.59, 3.641, 17.743], [-3.137, 6.377, 17.802], [-5.898, 9.887, 18.698], [-0.085, 7.235, 18.774], [3.587, 5.325, 19.814], [-2.114, 8.037, 19.848], [-0.896, 2.623, 19.852], [-6.706, 5.303, 19.726], [-9.568, 6.682, 19.766], [-3.716, 3.994, 19.797], [1.055, 5.379, 19.833], [-4.696, 8.086, 19.771], [-7.254, 8.068, 19.789], [-1.458, 5.402, 19.91], [2.187, 3.488, 20.839], [-3.566, 6.217, 20.849], [0.153, 4.346, 21.925], [-5.666, 7.038, 21.826], [-0.394, 7.116, 21.995], [-6.28, 9.781, 21.881], [2.416, 5.717, 21.96], [-3.36, 8.439, 21.879], [-2.408, 4.325, 21.934], [-8.227, 7.045, 21.818], [0.793, 1.652, 21.938], [-4.986, 4.396, 21.832], [-1.206, 2.522, 23.032], [-7.022, 5.243, 22.9]]}}], "notes_on_the_results": {"notes": ["in all of its cells the two crystals have mixed, so the interface isn't abrupt: the barrier there is that of the mixed layer found, and not of the contact's own crystal and face, and the interface energy includes the heat of that reaction, as far as this thin cell and short search let it go", "the search could add or remove atoms at the chemical potentials given, as if from a reservoir, and the interface energy includes what that gained; had the two crystals been their only source, with pure elements left over, the same cells would give 0.75 J/m², or less if those elements reacted in turn"]}, "run_times": ["structure search with the learned potential PET-MAD, 2 runs (185 to 196 atoms): 843 to 937 s each on 16 vCPUs (AMD EPYC, Intel Xeon).", "r²SCAN relaxation in our DFT code, 2 runs (185 to 196 atoms): 274 to 286 s each on 16 vCPUs (AMD EPYC).", "r²SCAN single point in our DFT code (185 atoms): 1,284 s on 16 vCPUs (AMD EPYC).", "r²SCAN single point in our DFT code (196 atoms): 212 s on 16 vCPUs (AMD EPYC)."]}